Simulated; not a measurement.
{"formula": "Tl2InPuCl6", "space_group": "P2_1/c", "property": "magnetic ordering temperature, exchange couplings and magnons", "method": {"name": "r²SCAN+U (U = 1 eV on Pu) fit to collinear orders' energies, with a classical Monte Carlo", "program": "The DFT code and UppASD 6.0.2", "known_error": "Our tests had too few crystals with such spins to give its error."}, "notes": ["These values belong to the calculated collinear order, which may well not be the real one, and another order would have others.", "The couplings are from the energies of collinear orders, with the relaxed crystal held. 13 runs were made, in cells of up to 40 atoms. The k-meshes have 8 to 18 points.", "The Curie–Weiss temperature is much rougher than an ordering temperature, and can have the wrong sign where couplings compete.", "With the same couplings, quantum spins S would have mean-field and Curie–Weiss temperatures (S + 1)/S times as large as these classical ones.", "With a U the couplings and magnons may still be too strong. Classical spins order too low, which can hide that in the temperature.", "The remaining notes are on the crystal's structure and ground state.", "With spin–orbit coupling a gap in r²SCAN+U is usually too narrow, so it needn't be nearer the real one than the gap without.", "r²SCAN+U can choose the wrong magnetic order, or give one to a crystal that really has none."], "caution": "Some of these results are doubtful; see the notes after them.", "values": {"curie_temperature_K": null}, "structure": {"cell": {"a": 7.379, "b": 8.319, "c": 12.428, "beta": 121.05}, "sites": [["Tl", "4e", 0.2009, 0.0822, 0.7385], ["In", "2a", 0, 0, 0], ["Pu", "2d", 0.5, 0, 0.5], ["Cl", "4e", 0.1468, 0.1625, 0.4562], ["Cl", "4e", 0.2616, 0.7235, 0.4206], ["Cl", "4e", 0.4089, 0.0658, 0.2624]], "relaxed_in": "r²SCAN+U (U = 1 eV on Pu)", "starting_structure": "a calculated one from the Alexandria database"}, "ground_state": {"method": "r²SCAN+U", "program": "dft", "energy_above_hull_meV_per_atom": 41, "magnetic_order": "ferromagnetic", "kind_of_order_is_decided_in_this_method": false}, "notes_on_the_results": {"notes": ["The fit is too poor for any of the figures below to be given as a value. Such a misfit comes from couplings of more than two spins, from orbitals that are filled differently in different orders, or from longer couplings than could be fitted.", "They are fitted to E = −Σ J e·e over pairs of unit vectors, so a positive J favours parallel spins. There are 4 couplings, out to 8.3 Å, which take in those of longer bonds. Of the couplings, 3 are too small to tell from none, and taken as none. The fit misses the energies by 0.02 meV per spin, where those energies span 0.06 meV per spin. The spins are Pu 5.0 μB, by the orders' net moments. Spin–orbit coupling is left out, and the functional describes the f moments of Pu badly, so what follows may be far from the truth.", "The chief couplings in meV, each with the first atom's number of such neighbours: Pu–Pu +0.01 (4 at 7.48 Å).", "All of one atom's couplings add up to: Pu +0.04 meV.", "In the model this order is stable against every small turn, so no spiral, canting or other order lies lower.", "In a classical Monte Carlo (UppASD) it orders at 0.07 K, against 0.17 K in mean field. In one direction its order has next to no stiffness, since its layers or chains are hardly coupled or since couplings cancel, and a lone layer or chain of such spins never quite orders. So the Monte Carlo's figure is only an estimate: the temperature at which the order spreads across the finite sample that was simulated, or across one of its layers. Whether and where the real crystal orders would depend on its anisotropy and on quantum fluctuations, which are left out. The Curie–Weiss temperature is +0.17 K for these classical spins.", "Magnons, by UppASD's linear spin-wave theory without anisotropy: their band is 0.03 meV wide, and some spins twist almost freely, at least in one direction, so no stiffness is given for the long waves.", "The remaining notes are on the crystal's structure and ground state.", "The ground state's moments on plutonium are the spins alone, without the orbital moments that spin–orbit coupling brings. The real moments on plutonium, and their order, may be quite different, or they may vanish.", "The magnetic order is undecided, since the lowest states are too close to rank with confidence. The spins lie 7.4 Å or more apart and hardly couple, so they would be paramagnetic at all but the lowest temperatures."]}, "run_times": {"this_property": ["r²SCAN+U single point, 12 runs (spin-polarised): from 28 s (40 atoms, 9 k-points) to 2.2 min (40 atoms, 8 k-points) on 16 vCPUs, summing to 17 min.", "r²SCAN+U single point (20 atoms, 18 k-points, spin-polarised): 1.9 min on 4 vCPUs (Intel Xeon).", "UppASD, classical Heisenberg Monte Carlo temperature scan with the model's ground state and spin waves (2 spins and 4 couplings per cell, supercells of some thousands of spins): 19 s on 16 vCPUs (Intel Xeon).", "Together these used 4.6 vCPU-hours."]}}